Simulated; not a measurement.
{"formula": "Cs4Ru2OCl10", "space_group": "Pbca", "property": "refractive index and optical absorption", "method": {"name": "r²SCAN+rVV10 by independent particles, moved to HSE06's gap, without excitons, local fields, phonons or spin–orbit coupling", "program": "dft", "known_error": "In our tests on 54 crystals with direct gaps over 1.2 eV, it missed the refractive index measured below the gap by 3% on average, while Abbe numbers were about a quarter too high, and absorption near the edge was often only half the measured."}, "notes": ["The onsets share the error of HSE06's gap. In our tests on 13 compounds of Ru, Rh or Os without moments, to which it gave under 2.3 eV, HSE06's gap was always wider than the measured one, by 0.35 eV on average."], "caution": "Some of these results are doubtful; see the notes after them.", "structure": {"cell": {"a": 11.454, "b": 13.817, "c": 12.507}, "sites": [["Cs", "8c", 0.0197, 0.1455, 0.2766], ["Cs", "8c", 0.2122, 0.6378, 0.8966], ["Ru", "8c", 0.0909, 0.5916, 0.5557], ["O", "4a", 0, 0, 0], ["Cl", "8c", 0.0179, 0.0965, 0.7817], ["Cl", "8c", 0.0281, 0.2187, 0.0128], ["Cl", "8c", 0.2086, 0.7146, 0.6297], ["Cl", "8c", 0.2101, 0.6033, 0.4006], ["Cl", "8c", 0.2251, 0.0185, 0.1338]], "relaxed_in": "r²SCAN+rVV10", "starting_structure": "a measured one from the Crystallography Open Database"}, "values": {"refractive_index_at_long_wavelengths": 2.21, "electronic_permittivity": 4.89, "refractive_index_at_589_nm": 2.88, "refractive_index_at_589_nm_by_polarisation": {"along a": 3.07, "along b": 3.47, "along c": 1.89}, "birefringence_at_long_wavelengths": 0.302, "birefringence_at_589_nm": 1.586, "abbe_number": null, "onset_of_direct_absorption_at_1_per_μm_eV": 1.7, "onset_above_band_gap_eV": 0.04, "onset_of_direct_absorption_at_10_per_μm_eV": 1.97, "direct_absorption_at_589_nm_per_μm": 96, "efficiency_of_an_ideal_solar_cell_0.5_μm_thick_by_direct_absorption_percent": 22.5}, "ground_state": {"method": "r²SCAN+rVV10", "program": "dft", "energy_above_hull_meV_per_atom": 28, "magnetic_order": "none"}, "notes_on_the_results": {"notes": ["Every transition is moved up by 0.82 eV, which makes the least direct gap 1.66 eV, as in HSE06. That is also its band gap.", "The transition across r²SCAN+rVV10's least direct gap, at Γ, is weak: its Kane energy 2|p|²/m is 0.01 eV, as a mean over polarisations (0.03 along a, 0.01 along b and 0.00 along c). That is summed over the 4 transitions within about 0.03 eV of the lowest. The first transition at that point whose mean Kane energy is 1 eV or more lies 0.43 eV higher.", "The polarisations' onsets lie close together: their spread, from where one reaches 1 per μm to where all do, is 0.05 eV.", "Up to 9 eV, the mean ε₂, smoothed by 0.1 eV, has 7 peaks, of which the lowest in energy and the most prominent are 12 at 2.1 eV, 4.0 at 2.8 eV, 3.9 at 6.1 eV and 1.8 at 7.6 eV.", "Light of 589 nm lies above the direct gap, so the index there is the real part of a complex one, which we haven't tested and which can change fast with the wavelength. The mean index doesn't rise from 656 nm to 486, where it is 3.18 and 1.97, so it has no Abbe number.", "Sunlight (AM1.5G) offers 23.7 mA/cm² above the band gap of 1.66 eV, of which a film 500 nm thick on a mirror, with no reflection at its front, absorbs 18.0. With only the radiative loss of a perfect absorber with that gap, a film's efficiency would be 22.5%.", "Spin–orbit coupling, which is left out, narrows the band gap by 0.08 eV, and may move the onsets by as much.", "The remaining notes are on the crystal's structure and ground state.", "At its size, the gap in r²SCAN+rVV10 is typically 20 to 40% too narrow, by our tests, and can be under half the real one."]}, "run_times": {"this_property": ["HSE06 single point with band energies (68 atoms, 2 k-points, bands at 6 k-points): 4.2 min on 32 vCPUs (Intel Xeon).", "r²SCAN+rVV10 single point with independent-particle optics (68 atoms, 3×3×3 k-mesh, 674 bands, k·p interpolation between the k-points): 2.8 min on 16 vCPUs (AMD EPYC).", "r²SCAN+rVV10 single point with independent-particle optics (68 atoms, 3×3×3 k-mesh, 1 k-point for the optics, 144 empty bands): 1.9 min on 16 vCPUs (AMD EPYC).", "Together these used 3.5 vCPU-hours."]}}